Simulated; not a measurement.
{"formula": "CaScPt2Zn2", "space_group": "P-3m1", "property": "optical response and colour of a metal", "method": {"name": "r²SCAN", "program": "dft", "known_error": "In our tests on 21 metals, its reflectance near 633 nm missed the measured one by 4 percentage points in the median, but by 19 to 28 in copper, TiN and AuAl₂, and in an earlier test by 38 in VN."}, "notes": ["The spectrum is that of independent particles, without local fields or spin–orbit coupling. The free electrons' damping isn't calculated, but taken as 0.1 eV. The transitions between bands are smeared by 0.1 eV, and their lifetimes, which would smooth peaks and dips, are left out.", "The lowest plasmon is taken as the first energy at which ε₁ rises through zero with an ε₂ under 2, or under 5 if that zero is sharp. The strongest peak of energy loss can lie far higher. Over 8 eV ε₁ often grazes zero, so the plasmon can be many eV wide, and another zero could have counted. Its energy hasn't been tested against measurement."], "structure": {"cell": {"a": 4.355, "c": 7.005}, "sites": [["Ca", "1a", 0, 0, 0], ["Sc", "1b", 0, 0, 0.5], ["Pt", "2d", "1/3", "2/3", 0.2964], ["Zn", "2d", "1/3", "2/3", 0.7095]], "relaxed_in": "r²SCAN", "starting_structure": "a calculated one from the Alexandria database"}, "values": {"unscreened_plasma_energy_of_free_electrons_eV": 5.25, "least_unscreened_plasma_energy_over_polarisations_eV": 3.83, "polarisation_of_plasmon_and_onset": "across c", "lowest_plasmon_eV": 11.72, "interband_onset_eV": null, "reflectance_percent": {"450 nm": 48, "550 nm": 61, "633 nm": 63, "650 nm": 62}, "permittivity_at_633_nm": {"ε1": -6.1, "ε2": 13}, "dip_in_reflectance": {"wavelength_nm": 490, "reflectance_percent": 44}, "interband_ε2": {"0.5 eV": 35, "0.75 eV": 22, "1 eV": 18, "1.25 eV": 16, "1.5 eV": 17, "2 eV": 12, "3 eV": 13, "5 eV": 5.5}, "plasmonic_quality_−ε1/ε2_at_633_nm": 0.48, "colour_CIELAB": {"L*": 81, "a*": 3, "b*": 10, "C*": 11}, "sunlight_absorbed_by_an_opaque_piece_percent": 39, "daylight_through_a_10_nm_film_percent": 34, "width_of_hyperbolic_range_eV": 0.11, "absorption_of_a_small_sphere_in_water_um2_per_um3": {"400 to 700 nm": 19, "700 to 1350 nm": 6.8}, "mean_interband_ε2_from_800_to_2500_nm": 20}, "ground_state": {"method": "r²SCAN", "program": "dft", "energy_above_hull_meV_per_atom": 76, "magnetic_order": "none"}, "notes_on_the_results": {"notes": ["A reflectance is a flat surface's at normal incidence, and the colour is that of its mirror reflection in daylight. They and ε are means over polarisations. The film is free-standing, and the sunlight is AM1.5G. The sphere is far smaller than the wavelength, and a value for a range is a mean over photon energy. The dip is the lowest clear local minimum from 390 to 750 nm, and its place is only rough.", "The crystal is so anisotropic that the film is calculated from the whole tensor of ε, and not from its mean. The film's value is the daylight that passes through flat grains which are much wider than the wavelength, averaged over all their orientations, for unpolarised light that falls face on. A single crystal 10 nm thick would pass 31 to 41%, depending on its orientation. A film whose grains are far smaller than its thickness would pass 33%, by Bruggeman's effective medium. We haven't tested either model of the grains against a measured film, and grains of a size between them can give a value outside both.", "The free electrons' plasma energy is 5.25 eV (5.8 across c and 3.8 along c). The plasmon is given for light polarised across c, where the crystal conducts best. That polarisation's ε₁ first rises through zero at 8.52 eV, but with an ε₂ of 2.3 that is too damped to count as a plasmon. With such a loss a zero counts only if its width is under a fifth of its energy, and this one's width is 3.53 eV. The lowest zero that is sharp, or has little loss, is the plasmon at 11.72 eV. By axis, the lowest plasmons are: none under 8 eV across c and 7.08 eV (a zero at 1.33 eV is too damped) along c.", "Up to 8 eV, the mean ε₂ of the transitions between bands has a local peak of 13 at 2.8 eV. For light polarised across c, the ε₂ of the transitions between bands is already over 1 at 0.3 eV, the lowest energy that is looked at, so no onset is given. A clear window, in which it stays under 1 just above the plasmon, is looked for only where the plasmon lies under 5 eV.", "At 633 nm, by axis, ε is −15 + 14i across c and 13 + 11i along c. Depending on the polarisation, it reflects 74% across c and 40% along c, a contrast of 34 points.", "Between 0.5 and 5 eV, a small sphere of it in water absorbs with its most prominent peak at 2.38 eV, where its cross-section for each volume is 31 μm² per μm³ and ε is −3.9 + 6.0i for the polarisation that absorbs most. By 5 eV that cross-section has risen further, to 91. The sphere's plasmon needs ε₁ near −3.5 and a small ε₂.", "From 1.90 eV to 2.01 eV the crystal is hyperbolic: ε₁ is negative for one polarisation and positive for another, and in both larger in size than ε₂. The loss matters least at 1.96 eV, where ε is −15 + 14i across c and 13 + 11i along c. Its lower end is set by the negative ε₁, and just beyond it ε is −17 + 17i across c. Its upper end is set by the positive ε₁, and just beyond it ε is 12 + 12i along c."]}, "run_times": {"this_property": ["r²SCAN single point with independent-particle optics (6 atoms, 600 k-points, 96 bands, k·p interpolation between the k-points): 89 s on 4 vCPUs (Intel Xeon)."]}}